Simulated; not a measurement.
{"formula": "Mg2MnGa3", "space_group": "Cmcm", "property": "magnetic moments under pressure", "method": {"name": "r²SCAN, from cells of slightly less and more volume with the shape and atoms relaxed, at 0 K", "program": "dft", "known_error": "In our tests of r²SCAN on three strongly magnetic metals, the net moment's fall with pressure was within 12% of the measured one in two of them, but three times too small in YFe₂, and in 29 crystals whose d ln m/d ln V was 1 or more, another meta-GGA found no magnetic order in half, and typically differed by a factor of two in the rest."}, "notes": ["The remaining notes are on the crystal's structure and ground state.", "r²SCAN can give a metal moments that are too large, or that the real one lacks, and can choose the wrong order."], "structure": {"cell": {"a": 5.459, "b": 8.745, "c": 8.52}, "sites": [["Mg", "8f", 0, 0.3271, 0.0654], ["Mn", "4c", 0, 0.8411, 0.25], ["Ga", "4a", 0, 0, 0], ["Ga", "8g", 0.2344, 0.5895, 0.25]], "relaxed_in": "r²SCAN", "starting_structure": "a calculated one from the Materials Project"}, "values": {"log_moment_slope_with_log_volume": 1.2, "hydrostatic_bulk_modulus_GPa": 62.4}, "ground_state": {"method": "r²SCAN", "program": "dft", "energy_above_hull_meV_per_atom": 0, "magnetic_order": "antiferromagnetic"}, "notes_on_the_results": {"notes": ["With 2% less and more volume (steps of 0.02 in ln V), and the shape and atoms relaxed, in the same magnetic order, the pressure changes by +1.29 and −1.20 GPa, which is a bulk modulus of 62.4 GPa. Each 1% of volume changes a by 0.34%, b by 0.35% and c by 0.31%.", "The integral of the spin density's size, which is 0.67 μB per atom, changes by −2.52% when squeezed and by +2.28% when stretched, so d ln m/d ln V is 1.20."]}, "run_times": {"this_property": ["r²SCAN relaxation in a fixed cell, 6 runs (12 atoms, 500 k-points, spin-polarised): from 34 s (1 step) to 66 s (4 steps) on 16 vCPUs (AMD EPYC), summing to 5.1 min."]}}